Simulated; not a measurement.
{"formula": "Zn2BeO3", "space_group": "Imm2", "property": "large polarons", "method": {"name": "r²SCAN, by Fröhlich's model and Feynman's solution of it, from the band masses, the Born charges and the vibrations at Γ", "program": "dft", "known_error": "In our tests on six simple semiconductors and halides, the electrons' coupling lay within 20% of the value that follows from measurements in five (listed by Devreese, arXiv:cond-mat/0004497) and was half of it in CuCl (whose measured phonon we took from memory), and holes, edges of d or f bands and compounds of Pb, Bi or Po weren't tested."}, "notes": ["Masses are in electron masses, at the polar phonons' energy from each band edge, and α is the Fröhlich coupling. The model leaves out short-range forces, which can trap a carrier whatever its α.", "The remaining notes are on the crystal's structure and ground state.", "The gap of an oxide of Zn, Cd, In or tetravalent Sn in r²SCAN is often half the real one."], "structure": {"cell": {"a": 2.985, "b": 9.104, "c": 4.371}, "sites": [["Zn", "4d", 0, 0.3382, 0], ["Be", "2a", 0, 0, 0.0028], ["O", "2b", 0, 0.5, 0.298], ["O", "4d", 0, 0.1483, 0.2114]], "relaxed_in": "r²SCAN", "starting_structure": "a calculated one from the Alexandria database"}, "values": {"electron_frohlich_coupling": 1.13, "electron_polaron_binding_meV": 92, "electron_polaron_mass_m_e": 0.4, "hole_frohlich_coupling": 2.5, "hole_polaron_binding_meV": 210, "hole_polaron_mass_m_e": 2.9, "mean_longitudinal_polar_phonon_meV": 81}, "ground_state": {"method": "r²SCAN", "program": "dft", "energy_above_hull_meV_per_atom": 64, "magnetic_order": "none"}, "notes_on_the_results": {"notes": ["ε∞ is 3.77 and ε₀ is 8.90, and 1/ε∞ − 1/ε₀, as a mean over directions, is 0.152. The longitudinal polar modes that screen most lie between 53 and 107 meV.", "Electrons, at Γ: the conductivity mass is 0.33, and α uses ⟨√m⟩² = 0.32. Summed over the polar modes, α is 1.13, and with a mean phonon of 81 meV the length √(ħ/2mω) is 12.2 Å. The polaron is bound by 92.3 meV, and its mass is 0.40.", "Holes, at Γ: the conductivity mass is 1.4, and α uses ⟨√m⟩² = 1.6. Summed over the polar modes, α is 2.50, and with a mean phonon of 81 meV the length √(ħ/2mω) is 5.4 Å. That is only a few atomic spacings, so the model's values are rough, and the carrier may well trap itself and hop. The polaron is bound by 210 meV, and its mass is 2.9. With the band's anisotropy, the coupling adds to the polaron's mass, to first order, as α = 3.71 would in a round band. By direction and band, the masses run from about 0.40 to 12 or more, so one mass stands for them only roughly. The band is no ellipsoid, and by a rough estimate its warping could change the polaron's mass by a tenth to a fifth.", "Each band within 0.12 eV of an edge is calculated out to 0.4 Å⁻¹ from it, and interpolated smoothly between the calculated directions. The conductivity mass is from the carriers' mean squared speed in those bands, by Boltzmann's weights. Their kT is set to two fifths of the phonons' energy, so that a parabolic band's current would be carried at that energy.", "For the coupling and the range of masses, a band is taken as a parabola in each direction, which understates α and the polaron's mass where it flattens further out. Where it doesn't reach the phonons' energy, the parabola is fitted where it comes nearest to that, and is rough. In the coupling, a split-off band counts by its Boltzmann factor at 300 K, or is left out if it's over 0.04 eV away and flat in some direction. A polaron's mass is the conductivity mass times the factor that Feynman's whole solution gives for the ellipsoid that best fits its band."]}, "run_times": {"this_property": ["r²SCAN DFPT Γ-point phonons, permittivity and Born charges with their ground state (6 atoms, 243 k-points, further k-points of its own for the field's response): 36 s on 4 vCPUs (Intel Xeon 6975P-C).", "r²SCAN single point with band energies (6 atoms, 144 k-points, bands at 56 k-points): 8 s on 4 vCPUs (AMD EPYC).", "Together these used 2.9 vCPU-minutes."]}}